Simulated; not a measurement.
{"formula": "Y6GaBi2", "space_group": "P-62m", "property": "surface energy and work function", "of": {"face": "(0 0 0 1)", "terminations": ["Y3Ga, with Y3Bi2 at 2.19 Å beneath it as cut", "Y3Bi2, with Y3Ga at 2.19 Å beneath it as cut"]}, "method": {"name": "r²SCAN+rVV10 on a slab", "program": "dft", "known_error": "In our r²SCAN tests on four faces of Fe and Ni, work functions were 0.25 to 1.0 eV too low, and Fe's mean surface energy matched measurement; other magnets' are untested."}, "notes": ["The slab was started in the crystal's magnetic order, and no other was tried at the face.", "The surface stress is rough: in our test on one face of a metal, it went from 0.8 to 1.9 N/m with the mesh and the thickness.", "The moments are sizes, for each element's outermost atoms, however deep those lie. Each is within a sphere whose radius is about 0.4 of its atom's shortest bond, so a change in that bond at the face changes the value by that alone.", "The cut breaks 15.3 Y–Y (3.63 to 3.66 Å), 10.2 Y–Bi (3.33 Å) and 5.1 Y–Ga (2.95 Å) bonds per nm², for the two new faces together.", "The slab's two sides differ, so its energy and stress are their means, and any pair of numbers is in the order of the terminations.", "The slab is bare and stoichiometric. A learned potential (PET-OMat) chose its cut and starting positions, from which r²SCAN+rVV10 relaxed it, with its middle held. A reconstruction may have been missed, and no other thickness was tried.", "The values leave out spin–orbit coupling.", "The remaining notes are on the crystal's structure and ground state.", "r²SCAN+rVV10 can give a metal moments that are too large, or that the real one lacks, and can choose the wrong order."], "structure": {"cell": {"a": 8.23, "c": 4.382}, "sites": [["Y", "3f", 0.4039, 0, 0], ["Y", "3g", 0.7596, 0, 0.5], ["Ga", "1a", 0, 0, 0], ["Bi", "2d", "1/3", "2/3", 0.5]], "relaxed_in": "r²SCAN+rVV10", "starting_structure": "a calculated one, made by putting other elements into a structure from the Materials Project or the Crystallography Open Database and relaxing it with the learned potential PET-OMat", "slab": {"atoms": 27, "thickness_A": 13.1, "surface_cell": {"a": 8.23, "b": 8.23, "gamma": 120.0}}}, "values": {"mean_surface_energy_J_per_m2": 1.25, "work_function_eV": [3.39, 3.27], "mean_tensile_surface_stress_averaged_over_directions_N_per_m": 1.2, "outer_atoms_move_out_from_slab_middle_A": [{"Y": -0.03, "Ga": -0.03}, {"Y": -0.04, "Bi": -0.09}], "moment_within_spheres_of_topmost_atoms_μB": [{"Y": 0.5}, {"Y": 0.21}], "their_moment_within_spheres_in_the_crystal_μB": [{"Y": 0.51}, {"Y": 0.37}]}, "ground_state": {"method": "r²SCAN+rVV10", "program": "dft", "energy_above_hull_meV_per_atom": 0, "magnetic_order": "ferromagnetic"}, "run_times": {"this_property": ["The learned potential PET-OMat, first guess at the structure, which DFT may not use (9 atoms): 6 s on 4 vCPUs (Intel Xeon).", "The learned potential PET-OMat, screening and relaxations of candidate slabs, 3 runs (at most 96 atoms): from 23 s (1 face) to 4.2 min (10 faces) on 16 vCPUs (AMD EPYC), summing to 5.3 min.", "r²SCAN+rVV10 relaxation in a fixed cell, 3 runs (spin-polarised, cell with vacuum): from 2.2 min (18 atoms, 45 k-points, 6 steps) to 9.2 min (27 atoms, 25 k-points, 5 steps) on 16 vCPUs (Intel Xeon), summing to 16 min.", "r²SCAN+rVV10 single point, 6 runs (spin-polarised): from 34 s (9 atoms, 735 k-points) to 10 min (27 atoms, 52 k-points, cell with vacuum) on 16 vCPUs (Intel Xeon), summing to 17 min.", "Together these used 10 vCPU-hours.", "These runs were for 3 cuts of its faces together."]}}